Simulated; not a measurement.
{"series": "Hf0.5Zr0.5O2 with n uncompensated anion vacancies, in a cell of 32 formula units, stress-free", "what_changes": "the number n", "about": "These values are gathered from the members' own records, and the series may have further members that aren't given here. A pair of members is compared in the methods that have both. The methods disagree on it if two put it in opposite orders, each by more than any stated margin, and it's otherwise too close to tell if one is within that margin. Signs are counted likewise. A percentage is null where the mean size is within the margin. Agreement between methods doesn't show that they're right.", "quantities": [{"quantity": "the monoclinic (P2₁/c) phase's energy over the polar phase's, in meV per formula unit", "methods_and_checks": ["DFT, from structures that the learned potential PET-MAD proposed. Each semilocal functional has its own relaxations, and any other method is a single point on those of r²SCAN+rVV10. The nearest checks against measurements follow, for r²SCAN+rVV10. The tetragonal phase's energy over the monoclinic's at 0 K, against the heats of that change in hot HfO2 and ZrO2: 28% too high on 2 values (mark 30%); the change is 98% off. This missed our marks. Whether the dopants with which one lab found a high remanent polarisation (Y, La, Sr, Ba, Nd, Sm and Er) favour polar over monoclinic HfO2, at 6.25%, more than those with a low one (Al, Ga, In, Mg, Co and Ni): 42 of 42 pairs go the right way. This met our marks. The order within either group wasn't tested. Which way HfO2's phases move with more Y, Sr, Ba, Mg or Ce, against experiment: 5 of 6 go the right way. This met our marks. The wrong one is Mg's."], "members": [{"member": "n = 0 (Hf16Zr16O64)", "r²SCAN+rVV10": -38.9, "r²SCAN": -55.7, "PBEsol": -56.4, "LDA": -44.2, "HSE06": -65.6}, {"member": "n = 1 (Hf16Zr16O63)", "r²SCAN+rVV10": -32.8, "r²SCAN": -49.5, "PBEsol": -50.1, "LDA": -37.8, "HSE06": -59.3}, {"member": "n = 2 (Hf16Zr16O62)", "r²SCAN+rVV10": -28.8, "r²SCAN": -44.8, "PBEsol": -42.8, "LDA": -31.5, "HSE06": -53.4}, {"member": "n = 3 (Hf16Zr16O61)", "r²SCAN+rVV10": -27.1, "r²SCAN": -42.4, "PBEsol": -40.8, "LDA": -29.9, "HSE06": -50.4}, {"member": "n = 4 (Hf16Zr16O60)", "r²SCAN+rVV10": -25.9, "r²SCAN": -40.3, "PBEsol": -37.8, "LDA": -28.1, "HSE06": -47.8}], "agreement": {"margin": 2.0, "all methods": {"on_each_member's_sign": {"agree": 5, "disagree": 0}, "on_each_pair's_order": {"agree": 8, "disagree": 0, "too_close_to_tell": 2}}, "r²SCAN against r²SCAN+rVV10": {"on_each_member's_sign": {"agree": 5, "disagree": 0}, "on_each_pair's_order": {"agree": 8, "disagree": 0, "too_close_to_tell": 2}, "mean_difference": -15.8, "mean_absolute_difference_as_percent_of_the_mean_size": 51.6, "mean_absolute_difference_in_changes_between_members_as_percent_of_their_mean_size": 19.6}, "PBEsol against r²SCAN+rVV10": {"on_each_member's_sign": {"agree": 5, "disagree": 0}, "on_each_pair's_order": {"agree": 8, "disagree": 0, "too_close_to_tell": 2}, "mean_difference": -14.9, "mean_absolute_difference_as_percent_of_the_mean_size": 48.5, "mean_absolute_difference_in_changes_between_members_as_percent_of_their_mean_size": 46.7}, "LDA against r²SCAN+rVV10": {"on_each_member's_sign": {"agree": 5, "disagree": 0}, "on_each_pair's_order": {"agree": 8, "disagree": 0, "too_close_to_tell": 2}, "mean_difference": -3.6, "mean_absolute_difference_as_percent_of_the_mean_size": 11.7, "mean_absolute_difference_in_changes_between_members_as_percent_of_their_mean_size": 26.8}, "HSE06 against r²SCAN+rVV10": {"on_each_member's_sign": {"agree": 5, "disagree": 0}, "on_each_pair's_order": {"agree": 8, "disagree": 0, "too_close_to_tell": 2}, "mean_difference": -24.6, "mean_absolute_difference_as_percent_of_the_mean_size": 80.1, "mean_absolute_difference_in_changes_between_members_as_percent_of_their_mean_size": 40.4}}}, {"quantity": "the tetragonal (P4₂/nmc) phase's energy over the polar phase's, in meV per formula unit", "methods_and_checks": ["DFT, from structures that the learned potential PET-MAD proposed. Each semilocal functional has its own relaxations, and any other method is a single point on those of r²SCAN+rVV10. The nearest checks against measurements follow, for r²SCAN+rVV10. The tetragonal phase's energy over the monoclinic's at 0 K, against the heats of that change in hot HfO2 and ZrO2: 28% too high on 2 values (mark 30%); the change is 98% off. This missed our marks. Whether the dopants with which one lab found a high remanent polarisation (Y, La, Sr, Ba, Nd, Sm and Er) favour polar over monoclinic HfO2, at 6.25%, more than those with a low one (Al, Ga, In, Mg, Co and Ni): 42 of 42 pairs go the right way. This met our marks. The order within either group wasn't tested. Which way HfO2's phases move with more Y, Sr, Ba, Mg or Ce, against experiment: 5 of 6 go the right way. This met our marks. The wrong one is Mg's."], "members": [{"member": "n = 0 (Hf16Zr16O64)", "r²SCAN+rVV10": 53.9, "r²SCAN": 56.4, "PBEsol": 50.5, "LDA": 39.2, "HSE06": 54.2}, {"member": "n = 1 (Hf16Zr16O63)", "r²SCAN+rVV10": 51.3, "r²SCAN": 53.8, "PBEsol": 48.8, "LDA": 37.4, "HSE06": 51.2}, {"member": "n = 2 (Hf16Zr16O62)", "r²SCAN+rVV10": 43.5, "r²SCAN": 46.0, "PBEsol": 42.9, "LDA": 30.7, "HSE06": 44.2}, {"member": "n = 3 (Hf16Zr16O61)", "r²SCAN+rVV10": 36.2, "r²SCAN": 38.9, "PBEsol": 37.2, "LDA": 24.3, "HSE06": 37.4}, {"member": "n = 4 (Hf16Zr16O60)", "r²SCAN+rVV10": 32.2, "r²SCAN": 34.7, "PBEsol": 34.8, "LDA": 22.2, "HSE06": 33.2}], "agreement": {"margin": 2.0, "all methods": {"on_each_member's_sign": {"agree": 5, "disagree": 0}, "on_each_pair's_order": {"agree": 9, "disagree": 0, "too_close_to_tell": 1}}, "r²SCAN against r²SCAN+rVV10": {"on_each_member's_sign": {"agree": 5, "disagree": 0}, "on_each_pair's_order": {"agree": 10, "disagree": 0}, "mean_difference": 2.54, "mean_absolute_difference_as_percent_of_the_mean_size": 5.8, "mean_absolute_difference_in_changes_between_members_as_percent_of_their_mean_size": 0.7}, "PBEsol against r²SCAN+rVV10": {"on_each_member's_sign": {"agree": 5, "disagree": 0}, "on_each_pair's_order": {"agree": 9, "disagree": 0, "too_close_to_tell": 1}, "mean_difference": -0.58, "mean_absolute_difference_as_percent_of_the_mean_size": 4.7, "mean_absolute_difference_in_changes_between_members_as_percent_of_their_mean_size": 26.5}, "LDA against r²SCAN+rVV10": {"on_each_member's_sign": {"agree": 5, "disagree": 0}, "on_each_pair's_order": {"agree": 9, "disagree": 0, "too_close_to_tell": 1}, "mean_difference": -12.7, "mean_absolute_difference_as_percent_of_the_mean_size": 29.2, "mean_absolute_difference_in_changes_between_members_as_percent_of_their_mean_size": 19.5}, "HSE06 against r²SCAN+rVV10": {"on_each_member's_sign": {"agree": 5, "disagree": 0}, "on_each_pair's_order": {"agree": 10, "disagree": 0}, "mean_difference": 0.62, "mean_absolute_difference_as_percent_of_the_mean_size": 1.5, "mean_absolute_difference_in_changes_between_members_as_percent_of_their_mean_size": 5.6}}}, {"quantity": "the polar phase's gap, in eV", "methods_and_checks": ["DFT, from structures that the learned potential PET-MAD proposed. Each semilocal functional has its own relaxations, and any other method is a single point on those of r²SCAN+rVV10. The gap counts a defect's level. The nearest checks against measurements follow. The HSE06 gap, against a film of Hf0.5Zr0.5O2: 6% too high on 1 value (mark 10%). This met our marks."], "members": [{"member": "n = 0 (Hf16Zr16O64)", "r²SCAN+rVV10": 4.58, "r²SCAN": 4.58, "PBEsol": 4.03, "LDA": 4.05, "HSE06": 5.72}, {"member": "n = 1 (Hf16Zr16O63)", "r²SCAN+rVV10": 1.78, "r²SCAN": 1.76, "PBEsol": 1.44, "LDA": 1.41, "HSE06": 2.42}, {"member": "n = 2 (Hf16Zr16O62)", "r²SCAN+rVV10": 1.73, "r²SCAN": 1.72, "PBEsol": 1.41, "LDA": 1.38, "HSE06": 2.36}, {"member": "n = 3 (Hf16Zr16O61)", "r²SCAN+rVV10": 1.57, "r²SCAN": 1.56, "PBEsol": 1.25, "LDA": 1.22, "HSE06": 2.19}, {"member": "n = 4 (Hf16Zr16O60)", "r²SCAN+rVV10": 1.58, "r²SCAN": 1.55, "PBEsol": 1.26, "LDA": 1.25, "HSE06": 2.18}], "agreement": {"margin": 0.03, "all methods": {"on_each_member's_sign": {"agree": 5, "disagree": 0}, "on_each_pair's_order": {"agree": 8, "disagree": 0, "too_close_to_tell": 2}}, "r²SCAN against r²SCAN+rVV10": {"on_each_member's_sign": {"agree": 5, "disagree": 0}, "on_each_pair's_order": {"agree": 9, "disagree": 0, "too_close_to_tell": 1}, "mean_difference": -0.014, "mean_absolute_difference_as_percent_of_the_mean_size": 0.6, "mean_absolute_difference_in_changes_between_members_as_percent_of_their_mean_size": 1.1}, "PBEsol against r²SCAN+rVV10": {"on_each_member's_sign": {"agree": 5, "disagree": 0}, "on_each_pair's_order": {"agree": 8, "disagree": 0, "too_close_to_tell": 2}, "mean_difference": -0.37, "mean_absolute_difference_as_percent_of_the_mean_size": 16.5, "mean_absolute_difference_in_changes_between_members_as_percent_of_their_mean_size": 7.7}, "LDA against r²SCAN+rVV10": {"on_each_member's_sign": {"agree": 5, "disagree": 0}, "on_each_pair's_order": {"agree": 8, "disagree": 0, "too_close_to_tell": 2}, "mean_difference": -0.386, "mean_absolute_difference_as_percent_of_the_mean_size": 17.2, "mean_absolute_difference_in_changes_between_members_as_percent_of_their_mean_size": 6.8}, "HSE06 against r²SCAN+rVV10": {"on_each_member's_sign": {"agree": 5, "disagree": 0}, "on_each_pair's_order": {"agree": 9, "disagree": 0, "too_close_to_tell": 1}, "mean_difference": 0.726, "mean_absolute_difference_as_percent_of_the_mean_size": 32.3, "mean_absolute_difference_in_changes_between_members_as_percent_of_their_mean_size": 17.7}}}, {"quantity": "the barrier to uniform reversal by the tetragonal structure, in meV per formula unit", "methods_and_checks": ["DFT, from structures that the learned potential PET-MAD proposed. Each semilocal functional has its own relaxations, and any other method is a single point on those of r²SCAN+rVV10. A barrier is its top over the starting state, so it leaves out the larger climb from any lower structure on the way. Barriers have no measured values. The nearest checks against measurements follow, for r²SCAN+rVV10. The steepest slope of a uniform reversal's energy against its polarisation, on the route where it's least, against the coercive fields along c of (111) HfO2 films with Ce, Y or Zr: 7.7 times as large on 5 values (mark 50%). This missed our marks. Films switch by nuclei and moving walls."], "members": [{"member": "n = 0 (Hf16Zr16O64)", "r²SCAN+rVV10": 62.2, "r²SCAN": 61.1, "PBEsol": 59.2, "LDA": 56.9, "HSE06": 59.4}, {"member": "n = 1 (Hf16Zr16O63)", "r²SCAN+rVV10": 61.1, "r²SCAN": 59.9, "PBEsol": 58.7, "LDA": 56.5, "HSE06": 58.1}, {"member": "n = 2 (Hf16Zr16O62)", "r²SCAN+rVV10": 64.3, "r²SCAN": 63.2, "PBEsol": 62.7, "LDA": 60.9, "HSE06": 60.2}, {"member": "n = 3 (Hf16Zr16O61)", "note": "Its own record lists a doubt. In PBEsol, the top of the route by the tetragonal structure didn't settle, so it has no value there. In PBEsol the band by the tetragonal structure doubles back, so its top isn't counted as this route's barrier.", "r²SCAN+rVV10": 61.3, "r²SCAN": 60.4, "LDA": 59.8, "HSE06": 56.9}, {"member": "n = 4 (Hf16Zr16O60)", "note": "No value, for a reason that its own record gives."}], "agreement": {"margin": 2.0, "all methods": {"on_each_member's_sign": {"agree": 4, "disagree": 0}, "on_each_pair's_order": {"agree": 1, "disagree": 1, "too_close_to_tell": 4}}, "r²SCAN against r²SCAN+rVV10": {"on_each_member's_sign": {"agree": 4, "disagree": 0}, "on_each_pair's_order": {"agree": 3, "disagree": 0, "too_close_to_tell": 3}, "mean_difference": -1.07, "mean_absolute_difference_as_percent_of_the_mean_size": 1.7, "mean_absolute_difference_in_changes_between_members_as_percent_of_their_mean_size": null}, "LDA against r²SCAN+rVV10": {"on_each_member's_sign": {"agree": 4, "disagree": 0}, "on_each_pair's_order": {"agree": 2, "disagree": 0, "too_close_to_tell": 4}, "mean_difference": -3.7, "mean_absolute_difference_as_percent_of_the_mean_size": 5.9, "mean_absolute_difference_in_changes_between_members_as_percent_of_their_mean_size": null}, "HSE06 against r²SCAN+rVV10": {"on_each_member's_sign": {"agree": 4, "disagree": 0}, "on_each_pair's_order": {"agree": 2, "disagree": 0, "too_close_to_tell": 4}, "mean_difference": -3.57, "mean_absolute_difference_as_percent_of_the_mean_size": 5.7, "mean_absolute_difference_in_changes_between_members_as_percent_of_their_mean_size": null}, "PBEsol against r²SCAN+rVV10": {"on_each_member's_sign": {"agree": 3, "disagree": 0}, "on_each_pair's_order": {"agree": 2, "disagree": 0, "too_close_to_tell": 1}, "mean_difference": -2.33, "mean_absolute_difference_as_percent_of_the_mean_size": 3.7, "mean_absolute_difference_in_changes_between_members_as_percent_of_their_mean_size": 43.8}}}, {"quantity": "the barrier to uniform reversal across the cation planes, in meV per formula unit", "methods_and_checks": ["DFT, from structures that the learned potential PET-MAD proposed. Each semilocal functional has its own relaxations, and any other method is a single point on those of r²SCAN+rVV10. A barrier is its top over the starting state, so it leaves out the larger climb from any lower structure on the way. Barriers have no measured values. The nearest checks against measurements follow, for r²SCAN+rVV10. The steepest slope of a uniform reversal's energy against its polarisation, on the route where it's least, against the coercive fields along c of (111) HfO2 films with Ce, Y or Zr: 7.7 times as large on 5 values (mark 50%). This missed our marks. Films switch by nuclei and moving walls."], "members": [{"member": "n = 0 (Hf16Zr16O64)", "r²SCAN+rVV10": 148.2, "r²SCAN": 161.8, "PBEsol": 152.4, "LDA": 148.3, "HSE06": 181.5}, {"member": "n = 1 (Hf16Zr16O63)", "r²SCAN+rVV10": 138.1, "r²SCAN": 153.1, "PBEsol": 141.1, "LDA": 134.0, "HSE06": 173.0}, {"member": "n = 2 (Hf16Zr16O62)", "r²SCAN+rVV10": 127.4, "r²SCAN": 143.7, "PBEsol": 129.4, "LDA": 119.3, "HSE06": 163.6}, {"member": "n = 3 (Hf16Zr16O61)", "r²SCAN+rVV10": 116.1, "r²SCAN": 134.0, "PBEsol": 117.2, "LDA": 103.7, "HSE06": 154.2}, {"member": "n = 4 (Hf16Zr16O60)", "r²SCAN+rVV10": 100.3, "r²SCAN": 119.4, "PBEsol": 100.2, "LDA": 83.6, "HSE06": 139.6}], "agreement": {"margin": 2.0, "all methods": {"on_each_member's_sign": {"agree": 5, "disagree": 0}, "on_each_pair's_order": {"agree": 10, "disagree": 0}}, "r²SCAN against r²SCAN+rVV10": {"on_each_member's_sign": {"agree": 5, "disagree": 0}, "on_each_pair's_order": {"agree": 10, "disagree": 0}, "mean_difference": 16.4, "mean_absolute_difference_as_percent_of_the_mean_size": 13.0, "mean_absolute_difference_in_changes_between_members_as_percent_of_their_mean_size": 11.8}, "PBEsol against r²SCAN+rVV10": {"on_each_member's_sign": {"agree": 5, "disagree": 0}, "on_each_pair's_order": {"agree": 10, "disagree": 0}, "mean_difference": 2.04, "mean_absolute_difference_as_percent_of_the_mean_size": 1.7, "mean_absolute_difference_in_changes_between_members_as_percent_of_their_mean_size": 8.9}, "LDA against r²SCAN+rVV10": {"on_each_member's_sign": {"agree": 5, "disagree": 0}, "on_each_pair's_order": {"agree": 10, "disagree": 0}, "mean_difference": -8.24, "mean_absolute_difference_as_percent_of_the_mean_size": 6.6, "mean_absolute_difference_in_changes_between_members_as_percent_of_their_mean_size": 35.6}, "HSE06 against r²SCAN+rVV10": {"on_each_member's_sign": {"agree": 5, "disagree": 0}, "on_each_pair's_order": {"agree": 10, "disagree": 0}, "mean_difference": 36.4, "mean_absolute_difference_as_percent_of_the_mean_size": 28.9, "mean_absolute_difference_in_changes_between_members_as_percent_of_their_mean_size": 12.9}}}, {"quantity": "the barrier on the lowest free path found, in meV per formula unit", "methods_and_checks": ["DFT, from structures that the learned potential PET-MAD proposed. Each semilocal functional has its own relaxations, and any other method is a single point on those of r²SCAN+rVV10. A barrier is its top over the starting state, so it leaves out the larger climb from any lower structure on the way. On a free path the rows of atoms needn't reverse in step, so its barrier depends on the cell's size. The main method is r²SCAN+rVV10. The other methods have only the saddle that is highest in the main one. Barriers have no measured values. The nearest checks against measurements follow, for r²SCAN+rVV10. The steepest slope of a uniform reversal's energy against its polarisation, on the route where it's least, against the coercive fields along c of (111) HfO2 films with Ce, Y or Zr: 7.7 times as large on 5 values (mark 50%). This missed our marks. Films switch by nuclei and moving walls."], "members": [{"member": "n = 0 (Hf16Zr16O64)", "r²SCAN+rVV10": 56.8, "r²SCAN": 61.4, "PBEsol": 56.3, "LDA": 55.9}, {"member": "n = 1 (Hf16Zr16O63)", "note": "Its own record lists a doubt. r²SCAN+rVV10 found no saddle near the free path's top, which was only relaxed across PET-MAD's path, and wasn't relaxed in other functionals.", "r²SCAN+rVV10": 55.0}, {"member": "n = 2 (Hf16Zr16O62)", "r²SCAN+rVV10": 52.1, "r²SCAN": 57.3, "PBEsol": 51.2, "LDA": 49.8, "HSE06": 63.8}, {"member": "n = 3 (Hf16Zr16O61)", "r²SCAN+rVV10": 52.5, "r²SCAN": 57.6, "PBEsol": 51.5, "LDA": 49.1}, {"member": "n = 4 (Hf16Zr16O60)", "note": "Its own record lists a doubt. In LDA no saddle was found near the free path's top, so it has no value there.", "r²SCAN+rVV10": 48.8, "r²SCAN": 54.4, "PBEsol": 48.0, "HSE06": 61.0}]}, {"quantity": "the polarisation that reverses by the tetragonal structure, in μC/cm²", "methods_and_checks": ["DFT, from structures that the learned potential PET-MAD proposed. Each semilocal functional has its own relaxations, and any other method is a single point on those of r²SCAN+rVV10. The nearest checks against measurements follow, for r²SCAN+rVV10. The polarisation by the tetragonal route, against spontaneous ones inferred from Y-doped HfO2 films: 12% off on 3 values (mark 20%). This met our marks. That polarisation, against √3 times the remanent one of (111) HfO2 films with Ce, Y or Zr: 2.1 times as large on 5 values (mark 20%); the changes are 46% off; 2 of 2 go the right way. This missed our marks. A remanent value counts only the part of a film that is polar and switches."], "members": [{"member": "n = 0 (Hf16Zr16O64)", "r²SCAN+rVV10": 53.8, "r²SCAN": 52.0, "PBEsol": 54.5, "LDA": 56.7}, {"member": "n = 1 (Hf16Zr16O63)", "r²SCAN+rVV10": 54.8, "r²SCAN": 52.7, "PBEsol": 55.4, "LDA": 57.7}, {"member": "n = 2 (Hf16Zr16O62)", "r²SCAN+rVV10": 55.9, "r²SCAN": 53.8, "PBEsol": 56.5, "LDA": 59.1}, {"member": "n = 3 (Hf16Zr16O61)", "r²SCAN+rVV10": 56.5, "r²SCAN": 54.4, "LDA": 60.0}, {"member": "n = 4 (Hf16Zr16O60)", "note": "No value, for a reason that its own record gives."}], "agreement": {"margin": 0.3, "all methods": {"on_each_member's_sign": {"agree": 4, "disagree": 0}, "on_each_pair's_order": {"agree": 6, "disagree": 0}}, "r²SCAN against r²SCAN+rVV10": {"on_each_member's_sign": {"agree": 4, "disagree": 0}, "on_each_pair's_order": {"agree": 6, "disagree": 0}, "mean_difference": -2.02, "mean_absolute_difference_as_percent_of_the_mean_size": 3.7, "mean_absolute_difference_in_changes_between_members_as_percent_of_their_mean_size": 9.8}, "LDA against r²SCAN+rVV10": {"on_each_member's_sign": {"agree": 4, "disagree": 0}, "on_each_pair's_order": {"agree": 6, "disagree": 0}, "mean_difference": 3.13, "mean_absolute_difference_as_percent_of_the_mean_size": 5.7, "mean_absolute_difference_in_changes_between_members_as_percent_of_their_mean_size": 22.8}, "PBEsol against r²SCAN+rVV10": {"on_each_member's_sign": {"agree": 3, "disagree": 0}, "on_each_pair's_order": {"agree": 3, "disagree": 0}, "mean_difference": 0.633, "mean_absolute_difference_as_percent_of_the_mean_size": 1.2, "mean_absolute_difference_in_changes_between_members_as_percent_of_their_mean_size": 4.8}}}, {"quantity": "the polarisation that reverses across the cation planes, in μC/cm²", "methods_and_checks": ["DFT, from structures that the learned potential PET-MAD proposed. Each semilocal functional has its own relaxations, and any other method is a single point on those of r²SCAN+rVV10. The nearest checks against measurements follow, for r²SCAN+rVV10. The polarisation by the tetragonal route, against spontaneous ones inferred from Y-doped HfO2 films: 12% off on 3 values (mark 20%). This met our marks. That polarisation, against √3 times the remanent one of (111) HfO2 films with Ce, Y or Zr: 2.1 times as large on 5 values (mark 20%); the changes are 46% off; 2 of 2 go the right way. This missed our marks. A remanent value counts only the part of a film that is polar and switches."], "members": [{"member": "n = 0 (Hf16Zr16O64)", "r²SCAN+rVV10": 67.3, "r²SCAN": 68.5, "PBEsol": 67.0, "LDA": 66.7}, {"member": "n = 1 (Hf16Zr16O63)", "r²SCAN+rVV10": 66.3, "r²SCAN": 67.9, "PBEsol": 66.1, "LDA": 65.7}, {"member": "n = 2 (Hf16Zr16O62)", "r²SCAN+rVV10": 65.5, "r²SCAN": 67.0, "PBEsol": 65.1, "LDA": 64.6}, {"member": "n = 3 (Hf16Zr16O61)", "r²SCAN+rVV10": 64.8, "r²SCAN": 66.3, "PBEsol": 64.2, "LDA": 63.6}, {"member": "n = 4 (Hf16Zr16O60)", "r²SCAN+rVV10": 63.5, "r²SCAN": 65.1, "PBEsol": 62.9, "LDA": 62.0}], "agreement": {"margin": 0.3, "all methods": {"on_each_member's_sign": {"agree": 5, "disagree": 0}, "on_each_pair's_order": {"agree": 10, "disagree": 0}}, "r²SCAN against r²SCAN+rVV10": {"on_each_member's_sign": {"agree": 5, "disagree": 0}, "on_each_pair's_order": {"agree": 10, "disagree": 0}, "mean_difference": 1.48, "mean_absolute_difference_as_percent_of_the_mean_size": 2.3, "mean_absolute_difference_in_changes_between_members_as_percent_of_their_mean_size": 9.9}, "PBEsol against r²SCAN+rVV10": {"on_each_member's_sign": {"agree": 5, "disagree": 0}, "on_each_pair's_order": {"agree": 10, "disagree": 0}, "mean_difference": -0.42, "mean_absolute_difference_as_percent_of_the_mean_size": 0.6, "mean_absolute_difference_in_changes_between_members_as_percent_of_their_mean_size": 12.1}, "LDA against r²SCAN+rVV10": {"on_each_member's_sign": {"agree": 5, "disagree": 0}, "on_each_pair's_order": {"agree": 10, "disagree": 0}, "mean_difference": -0.96, "mean_absolute_difference_as_percent_of_the_mean_size": 1.5, "mean_absolute_difference_in_changes_between_members_as_percent_of_their_mean_size": 26.4}}}]}